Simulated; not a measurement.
{"formula": "RbAg2TaBr8", "space_group": "P-1", "property": "Bader charges", "method": {"name": "r²SCAN+rVV10, with Bader's analysis of the density", "program": "our DFT code", "known_error": "In our tests on over 100 crystals, our DFT code's and VASP's mean charges of an element differed by 0.01 e in the median, and by about 0.3 e at most, in perchlorates, where our DFT code's match a calculation with all the electrons."}, "notes": ["Sites are numbered by element in the order of the structure's list, and are given only where an element's atoms differ by 0.05 e or more.", "A Bader charge is not an oxidation state: in a salt it's usually smaller, and in an alloy it also counts how the atoms share the space.", "Our own script averages the atoms' charges, and gives any maximum of the density on a bond between two like atoms of a non-metal or metalloid to those atoms.", "The values leave out spin–orbit coupling.", "The remaining notes are on the crystal's structure and ground state.", "r²SCAN+rVV10 puts Cu's and Ag's filled d levels too high, so such a compound's gap is typically 1 to 2 eV too narrow, and can close."], "structure": {"cell": {"a": 6.534, "b": 7.169, "c": 8.773, "alpha": 70.85, "beta": 81.83, "gamma": 83.25}, "sites": [["Rb", "1a", 0, 0, 0], ["Ag", "2i", 0.4776, 0.4971, 0.8166], ["Ta", "1g", 0, 0.5, 0.5], ["Br", "2i", 0.0463, 0.5083, 0.782], ["Br", "2i", 0.1619, 0.8228, 0.3793], ["Br", "2i", 0.3474, 0.3092, 0.4866], ["Br", "2i", 0.4949, 0.8078, 0.9204]], "relaxed_in": "r²SCAN+rVV10", "starting_structure": "a calculated one from the Alexandria database"}, "values": {"mean_charges_e": {"Rb": 0.87, "Ag": 0.5, "Ta": 2.29, "Br": -0.52}, "charges_of_unlike_sites_e": {"Br1": -0.54, "Br2": -0.51, "Br3": -0.47, "Br4": -0.57}, "mean_basin_volumes_Å3": {"Rb": 29.9, "Ag": 22.3, "Ta": 12.2, "Br": 36.3}}, "ground_state": {"method": "r²SCAN+rVV10", "program": "our DFT code", "energy_above_hull_meV_per_atom": 81, "magnetic_order": "none"}, "run_times": {"this_property": ["Our DFT code, r²SCAN+rVV10 single point with Bader charges (12 atoms, 112 k-points): 32 s on 16 vCPUs (Intel Xeon)."]}}